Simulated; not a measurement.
{"formula": "(NH4)2MoO4", "space_group": "C2/m", "property": "Bader charges", "method": {"name": "r²SCAN+rVV10, with Bader's analysis of the density", "program": "our DFT code", "known_error": "In our tests on over 100 crystals, our DFT code's and VASP's mean charges of an element differed by 0.01 e in the median, and by about 0.3 e at most, in perchlorates, where our DFT code's match a calculation with all the electrons."}, "notes": ["A Bader charge is not an oxidation state: in a salt it's usually smaller, and in an alloy it also counts how the atoms share the space.", "Our own script averages the atoms' charges, and gives any maximum of the density on a bond between two like atoms of a non-metal or metalloid to those atoms.", "The remaining notes are on the crystal's structure and ground state.", "In a crystal of molecules, the gap in r²SCAN+rVV10 was typically 35 to 45% narrower than by G₀W₀ in our tests."], "values": {"mean_charges_e": {"N": -1.21, "H": 0.51, "Mo": 2.68, "O": -1.08}, "mean_basin_volumes_Å3": {"N": 16.3, "H": 2.5, "Mo": 11.4, "O": 18.5}}, "structure": {"cell": {"a": 12.609, "b": 6.515, "c": 7.641, "beta": 117.53}, "sites": [["N", "4i", 0.0214, 0, 0.2684], ["N", "4i", 0.3323, 0, 0.7616], ["H", "4i", 0.0787, 0, 0.2056], ["H", "4i", 0.0652, 0, 0.8452], ["H", "4i", 0.3599, 0, 0.9126], ["H", "4i", 0.4087, 0, 0.7441], ["H", "8j", 0.0401, 0.1273, 0.3586], ["H", "8j", 0.2211, 0.3743, 0.3049], ["Mo", "4i", 0.3337, 0, 0.2775], ["O", "4i", 0.1821, 0, 0.0947], ["O", "4i", 0.4302, 0, 0.1677], ["O", "8j", 0.1419, 0.2791, 0.5746]], "relaxed_in": "r²SCAN+rVV10", "starting_structure": "a calculated one from the Materials Project"}, "ground_state": {"method": "r²SCAN+rVV10", "program": "our DFT code", "energy_above_hull_meV_per_atom": 0, "magnetic_order": "none"}, "run_times": {"this_property": ["Our DFT code, r²SCAN+rVV10 single point with Bader charges (30 atoms, 144 k-points): 15 s on 16 vCPUs (AMD EPYC)."]}}